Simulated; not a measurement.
{"formula": "ScPd3In2", "space_group": "P4/mmm", "property": "Bader charges", "method": {"name": "r²SCAN, with Bader's analysis of the density", "program": "our DFT code", "known_error": "In our tests on over 100 crystals, our DFT code's and VASP's mean charges of an element differed by 0.01 e in the median, and by about 0.3 e at most, in perchlorates, where our DFT code's match a calculation with all the electrons."}, "notes": ["Sites are numbered by element in the order of the structure's list, and are given only where an element's atoms differ by 0.05 e or more.", "A Bader charge is not an oxidation state: in a salt it's usually smaller, and in an alloy it also counts how the atoms share the space.", "Our own script averages the atoms' charges, and gives any maximum of the density on a bond between two like atoms of a non-metal or metalloid to those atoms.", "Electrons between the atoms, as in an electride, count as an atom's unless the density has a maximum there."], "caution": "The crystal's structure or ground state is in some doubt; see the notes after the results.", "structure": {"cell": {"a": 3.324, "c": 9.552}, "sites": [["Sc", "1a", 0, 0, 0], ["Pd", "1d", 0.5, 0.5, 0.5], ["Pd", "2h", 0.5, 0.5, 0.1622], ["In", "2g", 0, 0, 0.3322]], "relaxed_in": "r²SCAN", "starting_structure": "a calculated one from the Alexandria database"}, "values": {"mean_charges_e": {"Sc": 1.64, "Pd": -0.9, "In": 0.53}, "charges_of_unlike_sites_e": {"Pd1": -0.62, "Pd2": -1.04}, "mean_basin_volumes_Å3": {"Sc": 10.4, "Pd": 20.4, "In": 17.1}}, "ground_state": {"method": "r²SCAN", "program": "our DFT code", "energy_above_hull_meV_per_atom": 64, "magnetic_order": "none"}, "notes_on_the_results": {"notes": ["The remaining notes are on the crystal's structure and ground state.", "Another structure of this formula, one from Alexandria in space group P-3m1, lies 60 meV per atom below the crystal."]}, "run_times": {"this_property": ["Our DFT code, r²SCAN single point with Bader charges (6 atoms, 864 k-points): 16 s on 4 vCPUs (AMD EPYC)."]}}